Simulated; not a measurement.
{"step": "AlH(N(CH3)3)* → AlH* + N(CH3)3*", "face": "Co(0001)", "about": "Part of a network of reactions for the thermal atomic layer deposition of Co on itself. The slab was cut from the crystal at rev-vdW-DF2's lattice (a = 2.478, c = 4.003 Å), and is 6.0 Å thick, with its lowest 50% of atoms held. It's a magnet in rev-vdW-DF2, with up to 1.7 μB on an atom, and the learned potentials that proposed its structures take no spin. In rev-vdW-DF2's tests of this slab with Cl, CO and an adatom, a finer k-mesh than the energies' moved an energy of adsorption by up to 0.02 eV (1.2%), a wider cell (where the site was the same) by 0.01 eV (0.7%), and more held layers by 0.02 eV (0.9%), where the percentages are of those energies' mean size. r²SCAN+rVV10 makes the clean slab a stronger magnet than rev-vdW-DF2 does (1.80 μB an atom against 1.67), and can stand apart on it: counted from CH₄ and H₂, it puts a C atom 0.67 eV higher, against at most 0.13 on the pure metals without spin.", "method": "Plane-wave PAW DFT in our DFT code. rev-vdW-DF2 made the structures and vibrations, from starts that learned potentials proposed, and r²SCAN+rVV10, optB88-vdW and RPBE are single points on those structures. optB88-vdW is close kin to rev-vdW-DF2, so their agreement shows little, and RPBE has no dispersion, so it binds large fragments too weakly. A star marks what is adsorbed. Each fragment is alone in its cell on a clean face, where a film that grows is crowded and rough. Energies are electronic, with no zero-point energy unless they say so. The slab is Co64, with its lowest 32 atoms held, in a cell of 0.85 nm² by 25 Å, with a dipole correction. Its k-mesh is 2×2 shifted for structures and 3×3 shifted for energies, which are extrapolated from a Gaussian smearing of 0.2 eV. Each energy had a search for lower electronic states. rev-vdW-DF2's also tested for a magnet, and the other methods have spin only where it found one. Wavenumbers are with the slab held still, so by the reduced mass the stretch of a bond to one of its atoms is too low, by up to about half where that atom is much the lighter. Reactants and products are each at their lowest found, and apart, from runs that aren't among those timed here. Atoms count as bonded within 1.22 times the sum of their covalent radii plus 0.1 Å, and hollows of different stacking aren't told apart.", "search": "The learned potential PET-MAD began 18 scans and 40 guesses with the bonds half made, and refined the lowest, which it also tried at 24 other places. Another learned potential climbed from 32 copies of the lowest tops. DFT tried 4 of the lowest paths, and a lower one may exist. Moves between sites and conformers are taken to be faster than the step. One calculator jumped between all these structures, which is the likely cause of any warning on its trajectory's energy.", "known_errors": ["Against 15 barriers of small molecules on Ru, Rh, Ir and NiAl, derived from measurements (three are those of functionals that match molecular beams, one of them RPBE), the mean absolute error was 0.41 eV (46% of the mean size) in rev-vdW-DF2, 0.50 (55%) in r²SCAN+rVV10, 0.35 (39%) in optB88-vdW and 0.16 (18%) in RPBE. On average rev-vdW-DF2 put the 7 from the gas 0.56 eV (77%) too low, the 5 splittings on the surface 0.29 eV (31%) too low and the 3 recombinations 0.28 eV (22%) too high. In rev-vdW-DF2, 29 differences between them of over 0.2 eV (0.87 on average) were 58% off, and 86% had the right sign. So rev-vdW-DF2 missed our pass mark (0.2 eV and 25%, with differences under 50% off and 85% right in sign). RPBE met it. Trends between faces are barely tested. No measured case had a halogen, a precursor or a large ligand, or was on Mo or a silicide.", "In all 26 whole reactions that were checked against tabulated enthalpies (of metal halides, carbonyls and RuO₄), all four methods put the way from the gaseous precursor to the film too far uphill, by a mean 1.6 to 1.9 eV a molecule (47% to 57% of the mean size). Their spread doesn't show this error, and how it's shared among the steps is unknown.", "A random 162 steps were searched again on PET-MAD alone, about three times as hard and from another seed. In rev-vdW-DF2 its top was over 0.1 eV lower (about 14% of a typical barrier) in 24, and that much higher in 11. Only 10 of the lower ones were converged saddles that lead to the products, and those were at most 0.5 eV lower.", "As a test of the program alone, VASP made r²SCAN+rVV10 single points on the same structures for 1099 steps of smaller fragments without spin. Its barriers differed from our DFT code's by a mean 0.004 eV (0.6% of their mean size), and by at most 0.03."], "outcome": "The top is a saddle that was converged on DFT's forces, with a negative curvature along its mode. DFT relaxations from its two sides gave the structures before and after it. Those could stop at 0.05 eV/Å, so either may be a shelf and no true minimum.", "top_above_the_reactants_eV": {"rev-vdW-DF2": 0.84, "r²SCAN+rVV10": 0.79, "optB88-vdW": 0.74, "RPBE": 0.71, "range": "0.13 eV, 17% of their mean size (0.10 eV without RPBE)"}, "reaction_energy_eV": {"rev-vdW-DF2": 0.31, "r²SCAN+rVV10": 0.15, "optB88-vdW": 0.24, "RPBE": 0.57, "range": "0.42 eV, 132% of their mean size (0.16 eV without RPBE)", "signs": "agree"}, "rates": {"about": "By transition-state theory, at kT/h over the highest in free energy of the top and the two sides, with no tunnelling, diffusion or count of equivalent paths. Where two fragments meet, a constant is per site, and is to be multiplied by both coverages. The adsorbate's atoms vibrate harmonically on a rigid slab, with imaginary modes and those under 50 cm⁻¹ raised to that, which understates the entropy of what is loosely bound.", "°C": [200, 300, 400], "forward": {"rev-vdW-DF2_zero_point_change_to_the_top_eV": -0.06, "rev-vdW-DF2_prefactor_over_the_top_at_300_°C_per_s": "1.8e+13", "log10_rate_constant_per_s": {"rev-vdW-DF2": [4.9, 6.4, 7.5], "r²SCAN+rVV10": [5.5, 6.9, 7.9], "optB88-vdW": [6.0, 7.3, 8.2], "RPBE": [6.3, 7.6, 8.5], "range": [1.4, 1.2, 1.0], "range_without_RPBE": [1.1, 0.9, 0.7]}}, "backward": {"rev-vdW-DF2_zero_point_change_to_the_top_eV": -0.02, "rev-vdW-DF2_prefactor_over_the_top_at_300_°C_per_s": "1.5e+13", "log10_rate_constant_per_s": {"rev-vdW-DF2": [7.7, 8.7, 9.4], "r²SCAN+rVV10": [6.6, 7.8, 8.6], "optB88-vdW": [8.0, 8.9, 9.6], "RPBE": [11.9, 12.2, 12.4], "range": [5.3, 4.4, 3.8], "range_without_RPBE": [1.4, 1.1, 1.0]}}}, "in_rev-vdW-DF2": {"apart": {"AlH(N(CH3)3)*": "Al to 3 Co; H to 1 Co", "AlH*": "Al to 3 Co", "N(CH3)3*": "N to 1 Co"}, "along_the_path": {"before": {"eV_against_the_top_on_the_structures_mesh": -0.6, "parting_Al1–N6_Å": 2.1, "bonded": "Al to 3 Co"}, "top": {"eV_against_the_top_on_the_structures_mesh": 0.0, "parting_Al1–N6_Å": 3.41, "bonded": "Al to 3 Co"}, "after": {"eV_against_the_top_on_the_structures_mesh": -0.21, "parting_Al1–N6_Å": 3.83, "bonded": "Al to 3 Co; N to 1 Co"}}, "at_the_top": {"bonds_to_the_slab_Å": {"Al1–Co(s)": [2.37, 2.38, 2.51]}, "own_bonds_Å": {"C2–N6": 1.46, "N6–C7": 1.46, "N6–C11": 1.46, "Al1–H15": 1.59}, "bader_charge_e": 0.94, "bader_charges_e": {"Al1": 1.63, "C2": 0.32, "N6": -0.96, "C7": 0.32, "C11": 0.32}, "work_function_eV": {"clean": 5.21, "with_it": 4.46}, "d_band_centre_of_the_bonded_atoms_when_clean_eV": -1.39, "moment_of_the_cell_μB": {"clean": 106.89, "with_it": 105.95}, "largest_move_of_a_slab_atom_Å": 0.08, "wavenumbers_cm-1": "56i 36 58 65 74 101 120 131 262 272 304 316 385 411 415 427 494 817 1015 1019 1030 1071 1084 1162 1248 1249 1375 1389 1402 1420 1424 1430 1445 1449 1457 1851 2817 2835 2844 2905 2950 2968 2970 3022 3025", "structure_Å": "Al1 0.00 0.00 1.92; C2 -2.92 -0.43 4.12; H3 -1.99 0.12 4.32; H4 -3.41 -0.66 5.09; H5 -3.59 0.22 3.54; N6 -2.63 -1.64 3.36; C7 -3.86 -2.38 3.13; H8 -4.59 -1.76 2.59; H9 -4.32 -2.71 4.09; H10 -3.65 -3.28 2.53; C11 -1.65 -2.49 4.03; H12 -0.73 -1.92 4.24; H13 -2.05 -2.88 4.99; H14 -1.40 -3.34 3.38; H15 0.17 0.10 3.49; Co(s) 0.19 -1.37 -0.02; Co(s) -1.09 0.84 -0.02; Co(s) 1.42 0.82 0.01"}}, "run_times": ["a search for a fragment's poses with the learned potential PET-MAD (79 atoms): 675 s on 16 vCPUs (Intel Xeon).", "a search for a step's saddles with the learned potential PET-MAD (79 atoms): 3,077 s on 16 vCPUs (Intel Xeon).", "rev-vdW-DF2 search for a saddle and its ends in our DFT code, with the learned potential PET-MAD choosing the steps, 2 runs (79 atoms): 810 to 2,722 s each on 16 vCPUs (AMD EPYC, Intel Xeon).", "rev-vdW-DF2 relaxation of a slab in our DFT code (64 atoms): 82 s on 16 vCPUs (Intel Xeon).", "rev-vdW-DF2 single point on a slab in our DFT code, with a search for lower electronic states, 3 runs (64 to 79 atoms): 125 to 431 s each on 16 vCPUs (AMD EPYC, Intel Xeon).", "r²SCAN+rVV10 single point on a slab in our DFT code, with a search for lower electronic states, 2 runs (64 to 79 atoms): 278 to 301 s each on 16 vCPUs (AMD EPYC).", "optB88-vdW single point on a slab in our DFT code, with a search for lower electronic states, 2 runs (64 to 79 atoms): 136 to 210 s each on 16 vCPUs (AMD EPYC).", "RPBE single point on a slab in our DFT code, with a search for lower electronic states, 2 runs (64 to 79 atoms): 103 to 165 s each on 16 vCPUs (AMD EPYC).", "searches for saddles and their ends with a learned potential, and not DFT (79 atoms): 28 s on one shared H100.", "rev-vdW-DF2 force constants of an adsorbate by finite differences in our DFT code, 3 runs (79 atoms): 886 to 1,487 s each on 16 vCPUs (AMD EPYC, Intel Xeon)."]}